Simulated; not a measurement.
{"fragment": "Hf(HBr)N", "formula": "HfHNBr", "face": "HfN(100)", "about": "Part of a network of reactions for the thermal atomic layer deposition of HfN on itself. The slab was cut from the crystal at rev-vdW-DF2's lattice (a = 4.529 Å), and is 6.9 Å thick, with its lowest 50% of atoms held and Hf and N outermost. In rev-vdW-DF2 it had the lowest surface energy of 6 endings with the film's own formula, of 6 low-index faces that aren't polar, each in its smallest cell. In rev-vdW-DF2's tests of this slab with Cl, CO and an adatom, a finer k-mesh than the energies' moved an energy of adsorption by up to 0.02 eV (1.1%), a wider cell (where the site was the same) by 0.01 eV (0.6%), and more held layers by 0.07 eV (3.0%), where the percentages are of those energies' mean size. Its low work function can bring the program's warning of density in the vacuum, but 7.5 Å more vacuum moved the energies of NH₃, NH₂ and Br by at most 0.001 eV (0.1% of their binding). Vibrations are taken on a rigid slab, so by the reduced mass the stretch of a bond to one of its N, other than H's, can be a quarter or more too low.", "method": "Plane-wave PAW DFT. rev-vdW-DF2 made the structures and vibrations, from starts that learned potentials proposed, and r²SCAN+rVV10, optB88-vdW and RPBE are single points on those structures. optB88-vdW is close kin to rev-vdW-DF2, so their agreement shows little, and RPBE has no dispersion, so it binds large fragments too weakly. A star marks what is adsorbed. Each fragment is alone in its cell on a clean face, where a film that grows is crowded and rough. Energies are electronic, with no zero-point energy unless they say so. The slab is Hf40N40, with its lowest 40 atoms held, in a cell of 1.03 nm² by 25 Å, with a dipole correction. Its k-mesh is 2×2 shifted for structures and 3×3 for energies, which are extrapolated from a Gaussian smearing of 0.2 eV. Each energy had a search for lower electronic states. rev-vdW-DF2's also tested for a magnet, and the other methods have spin only where it found one. Free molecules and solids were relaxed in rev-vdW-DF2 too, in cells and meshes of their own, and each method has one cutoff for them and the slab. Atoms count as bonded within 1.22 times the sum of their covalent radii plus 0.1 Å, and hollows of different stacking aren't told apart. Wavenumbers are with the slab held still, so by the reduced mass the stretch of a bond to one of its atoms is too low, by up to about half where that atom is much the lighter.", "search": "The learned potential PET-MAD relaxed 112 starts, which were made by docking it at random sites. It then tried 64 changes to the lowest. Another learned potential relaxed 144 more starts. DFT relaxed 4 of the proposed structures.", "known_errors": ["Against 9 binding energies of H, O and small molecules on Ru, Rh and Ir, derived from measurements, the mean absolute error was 0.33 eV (29% of the mean size) in rev-vdW-DF2, 0.49 (43%) in r²SCAN+rVV10, 0.33 (29%) in optB88-vdW and 0.29 (25%) in RPBE. In rev-vdW-DF2, all of them were too strong. RPBE's error is mostly that of NH₃ and two alkanes, which it binds too weakly or not at all. In rev-vdW-DF2, 7 differences between them of over 0.2 eV (0.61 on average) were 25% off, and 100% had the right sign. So rev-vdW-DF2 missed our pass mark (0.2 eV and 25%, with differences under 50% off and 85% right in sign). Trends between faces are barely tested. No measured case had a halogen, a precursor or a large ligand, or was on Mo or a compound.", "In all 26 whole reactions that were checked against tabulated enthalpies (of metal halides, carbonyls and RuO₄), all four methods put the way from the gaseous precursor to the film too far uphill, by a mean 1.6 to 1.9 eV a molecule (47% to 57% of the mean size). Their spread doesn't show this error, and how it's shared among the steps is unknown.", "A random 75 early fragments were searched again, about three times as hard and from another seed. In rev-vdW-DF2 that found a state over 0.1 eV lower (3% of a mean formation energy) in 6 of them, by at most 0.8 eV. The larger ones among them had had about 50 to 65 starts on PET-MAD, where later ones have 112."], "first_starts_that_became_something_else_on_PET-MAD": {"HfNBr* + H*": 75, "Hf(NH)Br*": 17, "HfHNBr*": 7, "HfN* + HBr*": 1}, "formation_energy_eV": {"reaction": "Hf(solid) + HBr(g) + NH3(g) → Hf(HBr)N* + 1.5 H2(g)", "rev-vdW-DF2": -0.05, "r²SCAN+rVV10": -0.19, "optB88-vdW": -0.35, "RPBE": 0.59, "range": "0.94 eV, 319% of their mean size (0.30 eV without RPBE)", "signs": "differ, but only by RPBE's"}, "in_rev-vdW-DF2": {"bonded": "Hf to 4 Hf and 1 N; N to 1 Hf", "bonds_to_the_slab_Å": {"Hf1–N(s)": [2.13], "Hf1–Hf(s)": [2.99, 3.1, 3.27, 3.3], "N4–Hf(s)": [2.0]}, "own_bonds_Å": {"Hf1–Br2": 2.74, "Br2–H3": 1.57, "Hf1–N4": 1.88}, "bader_charge_e": -0.5, "bader_charges_e": {"Hf1": 1.23, "Br2": -0.32, "H3": 0.0, "N4": -1.41}, "work_function_eV": {"clean": 2.87, "with_it": 3.46}, "d_band_centre_of_the_bonded_atoms_when_clean_eV": 1.44, "largest_move_of_a_slab_atom_Å": 0.34, "wavenumbers_cm-1": "21 27 62 101 115 160 183 303 412 596 746 1469", "poses_and_their_eV_above_it_on_the_structures_mesh": [["Hf to 4 Hf and 1 N; N to 1 Hf", 0.0], ["Hf to 4 Hf and 1 N; N to 1 Hf", 0.04], ["Hf to 4 Hf and 1 N; N to 1 Hf", 0.07], ["Hf to 4 Hf and 1 N; Br to 1 Hf; N to 2 Hf and 1 N", 2.35]], "structure_Å": "Hf1 0.00 0.00 2.12; Br2 -1.65 -1.59 3.62; H3 -1.90 -1.33 5.15; N4 1.75 -0.68 2.14; Hf(s) -2.07 1.22 -0.10; Hf(s) 1.02 2.25 -0.06; Hf(s) 2.10 -0.89 0.19; Hf(s) -1.05 -1.94 -0.05; N(s) 0.01 0.14 0.00"}, "run_times": ["a search for a fragment's poses with the learned potential PET-MAD (84 atoms): 414 s on 16 vCPUs (AMD EPYC).", "relaxations with a learned potential, and not DFT (84 atoms): 32 s on one shared H100.", "rev-vdW-DF2 relaxation of a slab, 5 runs (80 to 84 atoms): 41 to 335 s each on 16 vCPUs (AMD EPYC).", "rev-vdW-DF2 single point on a slab, with a search for lower electronic states, 3 runs (80 to 84 atoms): 50 to 641 s each on 16 vCPUs (AMD EPYC, Intel Xeon).", "r²SCAN+rVV10 single point on a slab, with a search for lower electronic states, 2 runs (80 to 84 atoms): 185 to 282 s each on 16 vCPUs (AMD EPYC, Intel Xeon).", "optB88-vdW single point on a slab, with a search for lower electronic states, 2 runs (80 to 84 atoms): 68 to 214 s each on 16 vCPUs (AMD EPYC, Intel Xeon).", "RPBE single point on a slab, with a search for lower electronic states, 2 runs (80 to 84 atoms): 60 to 88 s each on 16 vCPUs (AMD EPYC).", "rev-vdW-DF2 force constants of an adsorbate by finite differences in the DFT code (84 atoms): 501 s on 16 vCPUs (AMD EPYC)."]}